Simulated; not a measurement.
{"formula": "CsRb2PuCl5", "space_group": "Immm", "property": "magnetic ground state among collinear orders", "method": {"name": "r²SCAN+rVV10", "program": "dft", "known_error": "On compounds of Ce, Yb and the actinides in our tests, it told rightly whether a magnet has a net moment or is an antiferromagnet in 29 of 41, and gave moments to 30 of 43 that have no magnetic order."}, "notes": ["The moments are spins alone, and a site's is that within a sphere whose radius is about 0.4 of its atom's shortest bond.", "The values with spin–orbit coupling rest on a further run, with no atom moved and the spins started along c. All the others leave it out. A small change in an actinide's spin doesn't show that the coupling matters little.", "The polarisation is averaged over about 0.1 eV.", "A partly filled 5f shell has several states in r²SCAN, and a calculation can end in one that is up to 0.1 eV per atom above the lowest, with another gap and another ranking of the magnetic orders. In our tests, r²SCAN's volumes for metals with moments on plutonium ran from 6% too small to 10% too large. In our tests, r²SCAN put plutonium's dihalides, Pu₂Cl₅ and Pu₂Br₅ 50 to 150 meV per atom below mixtures of the metal and the trihalide. That is doubtful, since a study of the phase diagram of Pu and PuCl₃ found no lower chloride (Los Alamos report LADC-5728).", "The moments on plutonium are the spins alone, without the orbital moment, which opposes the spin and is usually as large or larger. The real moments on plutonium, and their order, may be quite different, and in many such metals they vanish. With five 5f electrons plutonium's real moment is about 1 μB at most, and with six it is zero, so a larger spin here doesn't mean a larger real moment.", "Without a U, r²SCAN+rVV10 can turn an insulating oxide or halide with moments into a metal.", "r²SCAN+rVV10 can give a metal moments that are too large, or that the real one lacks, and can choose the wrong order."], "caution": "Some of these results are doubtful; see the notes after them.", "structure": {"cell": {"a": 5.425, "b": 7.618, "c": 15.802}, "sites": [["Cs", "2a", 0, 0, 0], ["Rb", "4j", 0.5, 0, 0.2948], ["Pu", "2c", 0.5, 0.5, 0], ["Cl", "2d", 0.5, 0, 0.5], ["Cl", "8l", 0, 0.2501, 0.3682]], "relaxed_in": "r²SCAN+rVV10", "starting_structure": "a calculated one from the Alexandria database"}, "values": {"magnetic_order": "ferromagnetic", "kind_of_order_is_decided_in_this_method": false, "net_moment_μB_per_formula_unit": 5.98, "magnetisation_T": 0.21, "site_moments_μB": {"Pu": 5.28}, "spin_polarisation_at_fermi_level_percent": 76, "with_spin_orbit": {"sizes_of_spin_moments_μB": {"Pu": 5.11}, "net_spin_moment_μB_per_formula_unit": 5.84}, "without_it_on_the_same_k_points": {"sizes_of_spin_moments_μB": {"Pu": 5.29}, "net_spin_moment_μB_per_formula_unit": 5.97}, "list_of_orders": [{"order": "parallel spins", "energy_meV_per_magnetic_atom": 0}, {"order": "spins opposed in none of the Pu–Pu pairs at 5.42 Å, none at 7.62 Å and all at 9.18 Å", "energy_meV_per_magnetic_atom": 0.9}, {"order": "spins opposed in none of the Pu–Pu pairs at 5.42 Å, all at 7.62 Å and half at 9.18 Å", "energy_meV_per_magnetic_atom": 1.1}, {"order": "spins opposed in half of the Pu–Pu pairs at 5.42 Å, none at 7.62 Å and 1/4 at 9.18 Å", "energy_meV_per_magnetic_atom": 22}, {"order": "spins opposed in all of the Pu–Pu pairs at 5.42 Å, none at 7.62 Å and half at 9.18 Å", "energy_meV_per_magnetic_atom": 39}]}, "ground_state": {"method": "r²SCAN+rVV10", "program": "dft", "energy_above_hull_meV_per_atom": 65}, "notes_on_the_results": {"notes": ["By their coarse meshes of k-points, the list's energies can be several meV off.", "The magnetic order is undecided, since the lowest states are too close to rank with confidence. One of them has opposed spins and no net moment, and the values are for another. The pairs that Cl bridges at over 140° are Pu–Cl–Pu at 5.42 Å (180°).", "This is the lowest state found from six collinear starts. The list's distances and energies, per Pu, are from rougher runs with fewer k-points, on the structure relaxed from parallel spins. With the full k-points, and relaxed only where that promised a gain, the best other state lies 1.1 meV per Pu higher. The list leaves out further states, from +39 up.", "It isn't a half-metal: the minority spin has a gap of 5.14 eV, but the Fermi level lies 0.17 eV above it. DFT can miss strong correlation in the 5f bands of plutonium, so the real states at the Fermi level may be quite different.", "Spin–orbit coupling takes the ground state's density of states at the Fermi level from 0.14 to 0.42 per eV per atom."]}}